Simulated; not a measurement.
{"formula": "Y2Mn2O7", "space_group": "Fd-3m", "property": "shifts of the vibrations at Γ with pressure", "method": {"name": "harmonic modes at Γ, from force constants by displacements in r²SCAN+U, in cells with 2% less and more volume, with the shape and atoms relaxed, in the same magnetic order", "program": "The DFT code, with our own scripts for the modes and their slopes", "known_error": "We haven't tested a magnet's slopes against measurement, but in 14 insulators without moments, half of 62 measured slopes, all under 10 cm⁻¹ per GPa, were met within 0.4."}, "notes": ["A Grüneisen parameter is −d ln ν/d ln V, and a slope is that times the frequency over the bulk modulus, both at zero pressure and 0 K.", "In our tests, two codes' Grüneisen parameters differed by up to 0.15 for lines above 170 cm⁻¹, and mostly by up to 0.4 for those from 90 to 150, and none under 90 was compared. For a line near 90 cm⁻¹ that pressure softens fast, they were −5.9 and −4.4.", "Polar modes are taken at their transverse frequencies.", "The remaining notes are on the crystal's structure and ground state.", "In our tests on oxides, the gap in r²SCAN with a U missed measured ones by 0.5 eV on average, and was about as often too wide as too narrow.", "r²SCAN+U can choose the wrong magnetic order, or give one to a crystal that really has none."], "values": {"highest_mode_slope_cm-1_per_GPa": 6.0, "highest_mode_gruneisen_parameter": 1.77, "least_gruneisen_parameter_of_modes_from_50_cm-1": 0.41, "modes": [{"frequency_cm-1": 74, "symmetry": "T2u", "allowed_in": "neither Raman nor infrared", "gruneisen_parameter": 4.6, "slope_cm-1_per_GPa": 1.6, "kinetic_energy_and_motion": "Y 99%"}, {"frequency_cm-1": 134, "symmetry": "Eu", "allowed_in": "neither Raman nor infrared", "gruneisen_parameter": 1.5, "slope_cm-1_per_GPa": 0.9, "kinetic_energy_and_motion": "Y 87%"}, {"frequency_cm-1": 151, "symmetry": "T1u", "allowed_in": "infrared", "gruneisen_parameter": 2.8, "slope_cm-1_per_GPa": 2.1, "kinetic_energy_and_motion": "Y 49%, Mn 36%, O 16%"}, {"frequency_cm-1": 195, "symmetry": "T1u", "allowed_in": "infrared", "gruneisen_parameter": 0.41, "slope_cm-1_per_GPa": 0.4, "kinetic_energy_and_motion": "Y 84%"}, {"frequency_cm-1": 236, "symmetry": "T2u", "allowed_in": "neither Raman nor infrared", "gruneisen_parameter": 1.42, "slope_cm-1_per_GPa": 1.6, "kinetic_energy_and_motion": "Mn 83%, O 16%"}, {"frequency_cm-1": 280, "symmetry": "T1g", "allowed_in": "neither Raman nor infrared", "gruneisen_parameter": 1.32, "slope_cm-1_per_GPa": 1.8, "kinetic_energy_and_motion": "O 100%"}, {"frequency_cm-1": 282, "symmetry": "Eu", "allowed_in": "neither Raman nor infrared", "gruneisen_parameter": 1.37, "slope_cm-1_per_GPa": 1.9, "kinetic_energy_and_motion": "O 52%, Mn 36%"}, {"frequency_cm-1": 298, "symmetry": "T1u", "allowed_in": "infrared", "gruneisen_parameter": 1.52, "slope_cm-1_per_GPa": 2.2, "kinetic_energy_and_motion": "O 58%, Mn 40%"}, {"frequency_cm-1": 331, "symmetry": "A2u", "allowed_in": "neither Raman nor infrared", "gruneisen_parameter": 2.46, "slope_cm-1_per_GPa": 4.0, "kinetic_energy_and_motion": "Mn 44%, Y 28%, O 28%"}, {"frequency_cm-1": 340, "symmetry": "T2g", "allowed_in": "Raman", "gruneisen_parameter": 1.44, "slope_cm-1_per_GPa": 2.4, "kinetic_energy_and_motion": "O 100%"}, {"frequency_cm-1": 346, "symmetry": "T2u", "allowed_in": "neither Raman nor infrared", "gruneisen_parameter": 1.38, "slope_cm-1_per_GPa": 2.3, "kinetic_energy_and_motion": "O 85%"}, {"frequency_cm-1": 367, "symmetry": "T1u", "allowed_in": "infrared", "gruneisen_parameter": 0.92, "slope_cm-1_per_GPa": 1.6, "kinetic_energy_and_motion": "O 63%, Mn 35%"}, {"frequency_cm-1": 383, "symmetry": "Eg", "allowed_in": "Raman", "gruneisen_parameter": 1.47, "slope_cm-1_per_GPa": 2.8, "kinetic_energy_and_motion": "O 100%"}, {"frequency_cm-1": 400, "symmetry": "A2u", "allowed_in": "neither Raman nor infrared", "gruneisen_parameter": 1.21, "slope_cm-1_per_GPa": 2.4, "kinetic_energy_and_motion": "Y 68%, Mn 29%"}, {"frequency_cm-1": 451, "symmetry": "T1u", "allowed_in": "infrared", "gruneisen_parameter": 1.88, "slope_cm-1_per_GPa": 4.1, "kinetic_energy_and_motion": "O 59%, Mn 35%; stretches Mn–O"}, {"frequency_cm-1": 459, "symmetry": "T2g", "allowed_in": "Raman", "gruneisen_parameter": 1.29, "slope_cm-1_per_GPa": 2.9, "kinetic_energy_and_motion": "O 100%"}, {"frequency_cm-1": 494, "symmetry": "T1u", "allowed_in": "infrared", "gruneisen_parameter": 1.87, "slope_cm-1_per_GPa": 4.5, "kinetic_energy_and_motion": "O 84%"}, {"frequency_cm-1": 503, "symmetry": "A2u", "allowed_in": "neither Raman nor infrared", "gruneisen_parameter": 0.43, "slope_cm-1_per_GPa": 1.1, "kinetic_energy_and_motion": "O 70%, Mn 27%"}, {"frequency_cm-1": 516, "symmetry": "Eu", "allowed_in": "neither Raman nor infrared", "gruneisen_parameter": 1.4, "slope_cm-1_per_GPa": 3.5, "kinetic_energy_and_motion": "Mn 55%, O 44%; stretches Mn–O"}, {"frequency_cm-1": 517, "symmetry": "A1g", "allowed_in": "Raman", "gruneisen_parameter": 1.2, "slope_cm-1_per_GPa": 3.0, "kinetic_energy_and_motion": "O 100%"}, {"frequency_cm-1": 553, "symmetry": "T1u", "allowed_in": "infrared", "gruneisen_parameter": 1.52, "slope_cm-1_per_GPa": 4.1, "kinetic_energy_and_motion": "O 81%, Mn 18%; stretches Mn–O"}, {"frequency_cm-1": 572, "symmetry": "T1g", "allowed_in": "neither Raman nor infrared", "gruneisen_parameter": 1.99, "slope_cm-1_per_GPa": 5.5, "kinetic_energy_and_motion": "O 100%; stretches Mn–O"}, {"frequency_cm-1": 601, "symmetry": "T2u", "allowed_in": "neither Raman nor infrared", "gruneisen_parameter": 1.85, "slope_cm-1_per_GPa": 5.4, "kinetic_energy_and_motion": "O 98%; stretches Mn–O"}, {"frequency_cm-1": 602, "symmetry": "T2g", "allowed_in": "Raman", "gruneisen_parameter": 1.23, "slope_cm-1_per_GPa": 3.6, "kinetic_energy_and_motion": "O 100%"}, {"frequency_cm-1": 701, "symmetry": "T2g", "allowed_in": "Raman", "gruneisen_parameter": 1.77, "slope_cm-1_per_GPa": 6.0, "kinetic_energy_and_motion": "O 100%; stretches Mn–O"}], "bulk_modulus_GPa": 205}, "structure": {"origin_choice": 2, "cell": {"a": 9.915}, "sites": [["Y", "16c", 0, 0, 0], ["Mn", "16d", 0.5, 0.5, 0.5], ["O", "8a", 0.125, 0.125, 0.125], ["O", "48f", 0.4218, 0.125, 0.125]], "relaxed_in": "r²SCAN+U (U = 1.7 eV on Mn)", "starting_structure": "a measured one from the Crystallography Open Database"}, "measured": ["The measured highest Raman-active phonon that isn't an LO mode is 591 cm⁻¹, by Raman scattering, on a powder (Karoblis et al., Inorganic Chemistry, 2023).", "A measured frequency includes anharmonicity, which a harmonic one leaves out, and a mode that the measurement doesn't see can lie higher."], "ground_state": {"method": "r²SCAN+U", "program": "dft", "energy_above_hull_meV_per_atom": 0, "magnetic_order": "ferromagnetic"}, "notes_on_the_results": {"notes": ["A separate calculation of its harmonic spectrum, by frozen waves, found no imaginary mode at its own wavevectors."]}, "run_times": {"this_property": ["r²SCAN+U relaxation in a fixed cell, 3 runs (22 atoms, 6×6×6 k-mesh, spin-polarised): from 9 s (2 steps) to 17 s (3 steps) on 16 vCPUs (AMD EPYC), summing to 40 s.", "r²SCAN+U finite-difference Γ-point phonons with their ground state, 3 runs (22 atoms, 4×4×4 k-mesh, spin-polarised): 52 s to 2.3 min each on 16 vCPUs, summing to 4.6 min.", "Together these used 85 vCPU-minutes."]}}